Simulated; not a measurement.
{"material": "amorphous Sb₅₀S₂₅Se₂₅", "nominal_atomic_percent": {"S": 25.0, "Sb": 50.0, "Se": 25.0}, "how_its_cells_were_made": "A learned potential (a NEP) cooled 6 melts of about 100 atoms (starting temperature 1200 K) at 0.7 K/ps, under 0.3 GPa, and another, PET-MAD, annealed them. VASP, in r²SCAN+rVV10 without spin, then relaxed each glass's atoms and volume at 0 K. The melts were cooled under a load, which was chosen to bring six trial glasses near their measured densities. So fast a quench leaves more disorder than a real glass has, and the composition may really crystallise or unmix.", "cells": 6, "density": {"method": "The volume that VASP's r²SCAN+rVV10 gave after the learned potential's quench.", "known_error": "It was about 4% under the measured density in 32 chalcogenide glasses and films.", "g_per_cm3": 4.97}, "thermal_conductivity": {"method": "Calculated by the harmonic theory of Allen and Feldman, in r²SCAN+rVV10 without spin, by our plane-wave PAW DFT code. That relaxed each cell's atoms again at its volume, to 0.003 eV/Å, and found its force constants by perturbation theory, at 300 eV and Γ. They were interpolated to 4×4×4 wavevectors, with the long-ranged forces of the Born charges. Those forces are left out in cell 1, and the levels there are smeared by 0.05 eV. A mode's diffusivity sums its couplings to the others by the heat flux, and we gave that sum's delta function a Gaussian's standard deviation of 0.38 to 0.4 meV, which is four spacings of the lower half of the modes. The modes have Bose–Einstein statistics, and the structure is frozen at every temperature. Anharmonicity, the long free paths of sound waves, any electrons' heat and a film's interfaces are left out.", "known_error": "It usually reads low, and it failed its check on changes. For about 35 chalcogenide glasses and films at room temperature, it gave a median of about 0.75 of the measured value, and 0.6 to 1.15 for eight in ten. Most bulk selenides read about 0.7, as did Ge₂Sb₂Te₅, the best-measured film, while one laboratory's films and two Te-rich glasses mostly read high. It followed the changes among bulk Ge–Ga–Se glasses, but among like tellurides it did worse than assuming none. Other temperatures are unchecked, and many such glasses soften or crystallise below 600 K.", "numerical_tests": "In tests on about ten chalcogenide cells, another k-point moved the value at 300 K by up to 4%, and the recommended 500 eV by about 1% at most. Leaving out the Born charges' forces lowered it by 2 to 6%. VASP's force constants, with our own sum, gave 7% more in one cell. Twice the atoms moved GeSe₂'s by −1 ± 3%.", "cautions": ["Some of these results are doubtful; see the notes after them."], "at_300_k_w_per_m_k": 0.166, "its_standard_error_over_the_cells": 0.007, "by_cell_at_300_k_w_per_m_k": {"1": 0.148, "2": 0.162, "3": 0.183, "4": 0.181, "5": 0.174, "6": 0.146}, "thermal_diffusivity_at_300_k_mm2_per_s": 0.124, "by_temperature_w_per_m_k": {"100 K": 0.147, "150 K": 0.158, "200 K": 0.162, "250 K": 0.164, "300 K": 0.166, "400 K": 0.167, "500 K": 0.168, "600 K": 0.168}, "notes_on_the_results": {"cautions": ["In cell 6, some interpolated modes away from Γ are imaginary, and are left out.", "Cell 1: Its response to a field was very uneven, or off by over 10% by the program's estimate, so it was run again without the field."]}}, "minimum_thermal_conductivity": {"method": "Cahill and Pohl's formula, for comparison, with the speeds of sound from Voigt's averages of VASP's r²SCAN+rVV10 elastic constants. For those a learned potential proposed how the ions follow a strain.", "known_error": "It reads high. For about 35 chalcogenides, the value at 300 K was a median 1.3 times the measured one, and 1.1 to 2.1 for eight in ten. Such cells' Young's moduli average about 14% under the measured ones, so the speeds are probably a little low.", "longitudinal_and_transverse_speeds_km_per_s": [2.37, 1.31], "at_300_k_w_per_m_k": 0.29, "at_high_temperature_w_per_m_k": 0.29}, "thermodynamics": {"method": "Our harmonic sums over the same r²SCAN+rVV10 modes of our DFT code, at constant volume.", "known_error": "They weren't checked against measurements. They leave out anharmonicity, expansion, the glass transition and the configurational entropy.", "heat_capacity_j_per_g_k": {"100 K": 0.203, "150 K": 0.237, "200 K": 0.254, "250 K": 0.263, "300 K": 0.268, "400 K": 0.274, "500 K": 0.276, "600 K": 0.278}, "vibrational_entropy_at_300_k_j_per_k_and_mole_of_atoms": 42.3, "zero_point_energy_mev_per_atom": 25.2}, "vibrations": {"method": "Our sums over the same harmonic r²SCAN+rVV10 modes and Allen–Feldman diffusivities of our DFT code, with the cells pooled. A participation ratio is 1 where all atoms share a mode's energy equally.", "known_error": "They weren't checked against measurements. In four cells of various glasses, VASP's wavenumbers agreed within about 5 cm⁻¹ (root mean square). So small a cell describes the lowest band poorly, and overstates a localised mode's participation ratio.", "columns": ["per cent of the modes", "their mean diffusivity in mm²/s", "per cent of the conductivity at 300 K", "their mean participation ratio at Γ", "per cent of the infrared intensity at Γ, by the Born charges of cells 2, 3, 4, 5 and 6"], "by_wavenumber_per_cm": {"0 to 20": [2.2, 0.509, 9.6, 0.34, 0.3], "20 to 40": [8.9, 0.303, 22.7, 0.44, 2.5], "40 to 60": [11.7, 0.212, 20.8, 0.43, 3.4], "60 to 80": [11.0, 0.155, 14.2, 0.42, 4.2], "80 to 100": [9.6, 0.118, 9.5, 0.36, 6.6], "100 to 120": [7.6, 0.089, 5.6, 0.28, 7.0], "120 to 140": [6.3, 0.067, 3.5, 0.2, 7.5], "140 to 160": [7.4, 0.056, 3.4, 0.19, 8.8], "160 to 180": [7.4, 0.052, 3.0, 0.17, 8.2], "180 to 200": [5.8, 0.05, 2.3, 0.13, 8.5], "200 to 220": [5.6, 0.037, 1.6, 0.1, 5.9], "220 to 240": [1.5, 0.023, 0.3, 0.05, 2.6], "240 to 260": [1.8, 0.035, 0.5, 0.05, 5.8], "260 to 280": [3.0, 0.031, 0.7, 0.06, 7.1], "280 to 300": [3.9, 0.043, 1.2, 0.08, 10.5], "300 to 320": [3.8, 0.034, 0.9, 0.07, 7.3], "320 to 340": [2.2, 0.019, 0.3, 0.04, 3.3], "340 to 360": [0.3, 0.003, 0.0, 0.03, 0.5], "360 to 380": [0.1, 0.002, 0.0, 0.02, 0.2]}}, "dielectric_response": {"method": "Perturbation theory in r²SCAN+rVV10 by our DFT code, on one shifted k-point, with the ions' part from the harmonic modes at Γ. One soft mode can dominate that part in a cell, so these are medians over cells 2, 3, 4, 5 and 6.", "known_error": "These weren't checked against measurements, and defect levels in a quenched cell's gap can inflate them. In 99 chalcogenide cells the electronic constant was a median 6% above that of a method in VASP, and the static one 9%. In cells 2, 3, 4, 5 and 6, the program warned that the k-points may be too few for this response.", "electronic_dielectric_constant": 12.4, "static_dielectric_constant": 35.4, "mean_born_charges_e": {"S": -2.47, "Sb": 2.43, "Se": -2.33}}, "run_times": ["r²SCAN+rVV10 relaxation, perturbation theory with a field and Allen–Feldman sums in our DFT code, 6 runs (100 atoms): 783 to 1,023 s each on 16 vCPUs (AMD EPYC).", "r²SCAN+rVV10 relaxation, perturbation theory and Allen–Feldman sums in our DFT code (100 atoms): 741 s on 16 vCPUs (AMD EPYC)."]}